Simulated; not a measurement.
{"formula": "Ca2InMoO6", "space_group": "P2_1/c", "property": "band gap and magnetic moments under pressure", "method": {"name": "r²SCAN+U (U = 2.7 eV on Mo), from cells of slightly less and more volume with the shape and atoms relaxed, at 0 K", "program": "dft", "known_error": "In our tests of r²SCAN on nine mostly stiff crystals without moments, the gap's dE/d ln V was on average 1.0 eV from the measured one and its dE/dP 7 meV per GPa, though a soft crystal's error per GPa can be many times that, and those tests say nothing of a magnet's slopes."}, "notes": ["The remaining notes are on the crystal's structure and ground state.", "The gap in r²SCAN+U may be too narrow, but a U on Mo or W can also open a gap in a crystal that is really a metal.", "r²SCAN+U can choose the wrong magnetic order, or give one to a crystal that really has none.", "A U can give moments to a compound with one d electron that really has none, as it does the metal SrVO₃, and VO₂, whose ions really pair."], "caution": "Some of these results are doubtful; see the notes after them.", "structure": {"cell": {"a": 5.47, "b": 5.721, "c": 9.57, "beta": 124.32}, "sites": [["Ca", "4e", 0.2618, 0.057, 0.7499], ["In", "2a", 0, 0, 0], ["Mo", "2d", 0.5, 0, 0.5], ["O", "4e", 0.153, 0.0456, 0.2594], ["O", "4e", 0.2643, 0.6828, 0.0483], ["O", "4e", 0.3746, 0.2083, 0.0614]], "relaxed_in": "r²SCAN+U (U = 2.7 eV on Mo)", "starting_structure": "a calculated one from the Alexandria database"}, "values": {"gap_slope_with_pressure_meV_per_GPa": -4.5, "gap_slope_with_log_volume_eV": 0.72, "least_direct_gap_slope_with_log_volume_eV": 0.75, "log_moment_slope_with_log_volume": 0.27, "hydrostatic_bulk_modulus_GPa": 160}, "ground_state": {"method": "r²SCAN+U", "program": "dft", "energy_above_hull_meV_per_atom": 20, "band_gap_eV": 1.48, "magnetic_order": "antiferromagnetic"}, "notes_on_the_results": {"notes": ["With 2% less and more volume (steps of 0.02 in ln V), and the shape and atoms relaxed, in the same magnetic order, the pressure changes by +3.35 and −3.06 GPa, which is a bulk modulus of 160 GPa. Each 1% of volume changes a by 0.36%, b by 0.28% and c by 0.35%, and the angles too.", "The r²SCAN+U gap changes by −13 meV when squeezed and by +16 meV when stretched, so dE/d ln V is 0.72 eV and dE/dP is −4.5 meV per GPa.", "The least direct gap changes by −13 meV when squeezed and by +16 meV when stretched, so its dE/d ln V is 0.75 eV and its dE/dP is −4.7 meV per GPa.", "The integral of the spin density's size, which is 0.12 μB per atom, changes by −0.54% when squeezed and by +0.55% when stretched, so d ln m/d ln V is 0.27.", "A slope of under 1 eV in the volume is within the method's error, so even its sign is unsure."]}, "run_times": {"this_property": ["r²SCAN+U relaxation in a fixed cell, 7 runs (40 atoms, 80 k-points, spin-polarised): from 40 s (1 step) to 1.9 min (5 steps) on 16 vCPUs (AMD EPYC), summing to 10 min.", "r²SCAN+U single point with band energies, 3 runs (40 atoms, 80 k-points, bands at 72 k-points, spin-polarised): 77 to 94 s each on 16 vCPUs (AMD EPYC), summing to 4.2 min.", "Together these used 3.8 vCPU-hours."]}}